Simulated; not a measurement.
{"formula": "HfSnO4", "space_group": "Cmmm", "property": "point defect", "of": {"defect": "Nb on Hf's site"}, "method": {"name": "DD-RSH-CAM supercell at one k-point, with the atoms held where r²SCAN left them after a search in PBEsol, and corrected for its size", "program": "VASP 6.6.1, with our DFT code for the band gap and the permittivities, and pydefect 0.10.1 for the correction", "known_error": "Seventeen donors' levels were 0.19 eV from measured ones on average, but the six deeper than 0.1 eV were 0.4 off and the worst 1.7."}, "notes": ["Charges from +1 to −3 were calculated, in a supercell of 72 atoms whose images lie 9.6 Å apart. There, at one mean-value k-point, away from Γ, VASP relaxed 20 defect structures with PBEsol, and then, with r²SCAN, the best at each charge that the defect held. A relaxation stops, often at its first step in the second functional, once it is predicted to gain under 4 meV more in the first or 8 meV in the second, and that gain is counted. One that runs out of steps may have up to 50 meV left. The size correction (after Kumagai and Oba) uses a static permittivity of 14.2 to 17.7 by axis.", "Where Nb has a partly filled d or f shell, its levels are less sure, since its structures and spins come from semilocal functionals, and a hybrid too can misplace such a shell.", "Each charge's spin was chosen at a k-point that splits degenerate levels, and in PBEsol unless another came close there, so a higher one may be the true one. Only the nearest neighbours are listed, so longer bonds may be left out.", "The remaining notes are on the crystal's structure and ground state.", "The gap in r²SCAN is typically 20 to 30% too narrow, by our tests."], "caution": "Some of these results are doubtful; see the notes after them.", "values": {"host_band_gap_eV": 5.41, "stable_charges": [1, 0, -1], "further_charges_may_be_stable": true, "transition_levels": [{"charges": "+1/0", "above_valence_band_eV": 3.95, "below_conduction_band_eV": 1.46}, {"charges": "0/-1", "above_valence_band_eV": 5.16, "below_conduction_band_eV": 0.25}]}, "structure": {"cell": {"a": 6.779, "b": 6.831, "c": 3.201}, "sites": [["Hf", "2a", 0, 0, 0], ["Sn", "2c", 0.5, 0, 0.5], ["O", "4h", 0.1957, 0, 0.5], ["O", "4i", 0, 0.3062, 0]], "relaxed_in": "r²SCAN", "starting_structure": "a calculated one, made by putting other elements into a structure from the Materials Project or the Crystallography Open Database and relaxing it with the learned potential PET-OMat"}, "ground_state": {"method": "r²SCAN", "program": "our DFT code", "energy_above_hull_meV_per_atom": 26, "magnetic_order": "none"}, "notes_on_the_results": {"notes": ["VASP then ran DD-RSH-CAM on four of the defect's structures and on the perfect cell, with the atoms held. Those are the states that were stable in r²SCAN or might become so, with any other spin that lay lowest in PBEsol but that neither of the two could hold, and the hybrid hasn't tested any other charge. The valence-band top is the perfect cell's highest level, moved by r²SCAN's step from its k-point to the true top, and the gap of 5.4 eV is DD-RSH-CAM's by our DFT code. These values leave out spin–orbit coupling, which hardly changes the ground state's gap. DD-RSH-CAM's share of exact exchange falls from 100% at short range to 24% at long range, which is the inverse of the crystal's electronic permittivity, and is half way between at 0.3 Å. Where a band edge is made of d levels whose shell isn't full, DD-RSH-CAM's gap can be far too wide: by 1 to 3 eV in the monoxides from MnO to NiO (Liu et al., 2020, J. Phys.: Condens. Matter 32, 015502). In our tests it is 0.7 eV too wide in TiO₂, whose shell is empty, and in LiCoO₂, whose cobalt has no moment, it is 6.5 eV where HSE06 gives 4.2.", "As the Fermi level rises through the gap, the defect's charge goes from +1 to 0, then −1. (+1/0) lies 3.95 eV above the valence-band top and 1.46 eV below the conduction-band bottom. (0/−1) lies 5.16 eV above the valence-band top and 0.25 eV below the conduction-band bottom.", "Counting from the valence-band top, the study from r²SCAN's energies, in HSE06's gap of 4.1 eV, has (+1/0) at 2.97 eV. That puts (+1/0) 1.14 eV below HSE06's conduction-band bottom. That study's energy at a charge of 0 isn't plain r²SCAN's, whose self-interaction tends to spread a carrier. The trapped electron's energy is taken from its orbital, as calculated in the same structure without that carrier. Not all of that study's levels are settled.", "At a charge of +1, it has 6 O at 2.00 to 2.04 Å, where Hf had 6 O at 2.08 Å. At a charge of 0, with one unpaired electron and 87% of the atoms' spin on one Nb, it has 6 O at 2.05 to 2.09 Å, where Hf had 6 O at 2.08 Å. At a charge of −1, with two unpaired electrons and 86% of the atoms' spin on one Nb, it has 6 O at 2.09 to 2.15 Å, where Hf had 6 O at 2.08 Å.", "With self-interaction taken out, the study in r²SCAN traps an electron 1.14 eV from the conduction-band bottom, at a charge of 0. Methods can differ by half an eV or more on such a carrier, even on one structure.", "No starting structure put a second electron into the first one's distortion, so a state with two may lie lower than any here, which would deepen its level or add one."]}, "run_times": {"this_property": ["Our DFT code, r²SCAN DFPT permittivity and Born charges with their ground state (6 atoms, 128 k-points, further k-points of its own for the field's response): 17 s on 4 vCPUs (Intel Xeon Platinum 8488C).", "Our DFT code, RPA@r²SCAN dielectric matrix at one q-point with its ground state (6 atoms, 8 k-points, 665 empty bands, 150 eV screening cutoff): 9 s on 4 vCPUs (AMD EPYC).", "Our DFT code, DD-RSH-CAM single point (6 atoms, 64 k-points): 15 s on 16 vCPUs (AMD EPYC).", "Our DFT code, r²SCAN single point (6 atoms, 128 k-points): 15 s on 4 vCPUs (AMD EPYC 7R43).", "Our DFT code, HSE06 single point (6 atoms, 64 k-points): 5 s on 16 vCPUs (AMD EPYC).", "Our DFT code, r²SCAN single point with band energies (6 atoms, 250 k-points, bands at 4 k-points): 7 s on 4 vCPUs (Intel Xeon Platinum 8488C).", "Our DFT code, r²SCAN DFPT Γ-point phonons, permittivity and Born charges with their ground state (6 atoms, 128 k-points, further k-points of its own for the field's response): 26 s on 4 vCPUs (Intel Xeon 6975P-C).", "pydefect, finite-size charge corrections, 31 runs: 2 to 3 s each on 4 vCPUs, summing to 76 s.", "Its runs, timed or not, include those on the perfect crystal, and the semilocal search for the defect's structures."]}}